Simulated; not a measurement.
{"formula": "CsCuAlF6", "space_group": "Imma", "property": "Bader charges", "method": {"name": "r²SCAN+U (U = 3 eV on Cu), with Bader's analysis of the density", "program": "our DFT code", "known_error": "In our tests on over 100 crystals, our DFT code's and VASP's mean charges of an element differed by 0.01 e in the median, and by about 0.3 e at most, in perchlorates, where our DFT code's match a calculation with all the electrons."}, "notes": ["Sites are numbered by element in the order of the structure's list, and are given only where an element's atoms differ by 0.05 e or more.", "A Bader charge is not an oxidation state: in a salt it's usually smaller, and in an alloy it also counts how the atoms share the space.", "Our own script averages the atoms' charges, and gives any maximum of the density on a bond between two like atoms of a non-metal or metalloid to those atoms.", "The remaining notes are on the crystal's structure and ground state.", "In our tests on five chlorides and bromides, the gap in r²SCAN with a U was up to 1.5 eV too narrow. We have tested no fluoride, whose gap may be several eV too narrow.", "r²SCAN+U can choose the wrong magnetic order, or give one to a crystal that really has none."], "structure": {"cell": {"a": 7.035, "b": 7.146, "c": 10.253}, "sites": [["Cs", "4e", 0, 0.25, 0.6308], ["Cu", "4c", 0.25, 0.25, 0.25], ["Al", "4a", 0, 0, 0], ["F", "4e", 0, 0.25, 0.3217], ["F", "4e", 0, 0.25, 0.9569], ["F", "16j", 0.1808, 0.0378, 0.1201]], "relaxed_in": "r²SCAN+U (U = 3 eV on Cu)", "starting_structure": "a calculated one from the Materials Project"}, "values": {"mean_charges_e": {"Cs": 0.95, "Cu": 1.48, "Al": 2.64, "F": -0.85}, "charges_of_unlike_sites_e": {"F1": -0.74, "F2": -0.9, "F3": -0.86}, "mean_basin_volumes_Å3": {"Cs": 35.3, "Cu": 8.7, "Al": 3.0, "F": 13.7}}, "ground_state": {"method": "r²SCAN+U", "program": "our DFT code", "energy_above_hull_meV_per_atom": 0, "magnetic_order": "antiferromagnetic"}, "run_times": {"this_property": ["Our DFT code, r²SCAN+U single point with Bader charges (18 atoms, 144 k-points, spin-polarised): 41 s on 16 vCPUs (Intel Xeon)."]}}